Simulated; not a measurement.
{"formula": "Ta3Sb", "space_group": "P4/mmm", "property": "optical response and colour of a metal", "method": {"name": "r²SCAN", "program": "dft", "known_error": "In our tests on 21 metals, its reflectance near 633 nm missed the measured one by 4 percentage points in the median, but by 19 to 28 in copper, TiN and AuAl₂, and in an earlier test by 38 in VN."}, "notes": ["The spectrum is that of independent particles, without local fields or spin–orbit coupling. The free electrons' damping isn't calculated, but taken as 0.1 eV. The transitions between bands are smeared by 0.1 eV, and their lifetimes, which would smooth peaks and dips, are left out.", "A reflectance is a flat surface's at normal incidence, and the colour is that of its mirror reflection in daylight. They and ε are means over polarisations. The film is free-standing and has that mean ε, and the sunlight is AM1.5G. The sphere is far smaller than the wavelength, and a value for a range is a mean over photon energy.", "The lowest plasmon is taken as the first energy at which ε₁ rises through zero with an ε₂ under 2, or under 5 if that zero is sharp. The strongest peak of energy loss can lie far higher. Over 8 eV ε₁ often grazes zero, so the plasmon can be many eV wide, and another zero could have counted. Its energy hasn't been tested against measurement."], "caution": "The crystal's structure or ground state is in some doubt; see the notes after the results.", "values": {"unscreened_plasma_energy_of_free_electrons_eV": 4.31, "least_unscreened_plasma_energy_over_polarisations_eV": 4.25, "polarisation_of_plasmon_and_onset": "none, as they are those of the mean ε", "lowest_plasmon_eV": 20.56, "interband_onset_eV": null, "reflectance_percent": {"450 nm": 50, "550 nm": 54, "633 nm": 56, "650 nm": 56}, "permittivity_at_633_nm": {"ε1": 2.8, "ε2": 25}, "interband_ε2": {"0.5 eV": 45, "0.75 eV": 37, "1 eV": 33, "1.25 eV": 30, "1.5 eV": 31, "2 eV": 24, "3 eV": 20, "5 eV": 16}, "colour_CIELAB": {"L*": 78, "a*": 0, "b*": 3, "C*": 3}, "sunlight_absorbed_by_an_opaque_piece_percent": 42, "daylight_through_a_10_nm_film_percent": 19, "width_of_hyperbolic_range_eV": 0.0, "absorption_of_a_small_sphere_in_water_um2_per_um3": {"400 to 700 nm": 11, "700 to 1350 nm": 4.2}, "mean_interband_ε2_from_800_to_2500_nm": 34}, "structure": {"cell": {"a": 3.543, "c": 5.968}, "sites": [["Ta", "1a", 0, 0, 0], ["Ta", "2h", 0.5, 0.5, 0.2444], ["Sb", "1b", 0, 0, 0.5]], "relaxed_in": "r²SCAN", "starting_structure": "a calculated one from the Alexandria database"}, "ground_state": {"method": "r²SCAN", "program": "dft", "energy_above_hull_meV_per_atom": 101, "magnetic_order": "none"}, "notes_on_the_results": {"notes": ["The free electrons' plasma energy is 4.31 eV (4.3 across c and 4.4 along c). The mean ε₁ first rises through zero at 0.90 eV, but with an ε₂ of 36 that is too damped to count as a plasmon. The lowest zero that is sharp, or has little loss, is the plasmon at 20.56 eV.", "The mean ε₂ of the transitions between bands is already over 1 at 0.3 eV, the lowest energy that is looked at, so no onset is given. A clear window, in which it stays under 1 just above the plasmon, is looked for only where the plasmon lies under 5 eV.", "At 633 nm, depending on the polarisation, it reflects 58% across c and 50% along c, a contrast of 9 points by the unrounded values.", "The absorption of a small sphere of it in water has no strong, clear peak between 0.5 and 5 eV, but rises to 33 μm² per μm³ by 5 eV. The sphere's plasmon needs ε₁ near −3.5 and a small ε₂.", "From 3.24 eV to 4.03 eV, ε₁ is negative for one polarisation and positive for another, and that is the widest of several such stretches. But to count as hyperbolic it has to be larger in size than ε₂ in both, and no such range is 0.05 eV wide. Within that stretch it comes nearest at 3.80 eV, where ε is −0.99 + 15i across c and 2.6 + 17i along c.", "The remaining notes are on the crystal's structure and ground state.", "The crystal lies 101 meV per atom above another structure of this formula, a measured one (COD 1538657) in space group Pm-3n."]}, "run_times": {"this_property": ["r²SCAN single point with independent-particle optics (4 atoms, 720 k-points, 180-point k-mesh for the optics, 66 bands, k·p interpolation between the k-points): 48 s on 4 vCPUs (Intel Xeon)."]}}